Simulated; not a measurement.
{"formula": "EuCO3", "space_group": "Pnma", "property": "effective masses", "method": {"name": "r²SCAN without spin–orbit coupling or phonons, as the bare bands' conductivity masses, averaged over each edge's carriers at 300 K", "program": "The DFT code and BoltzTraP2 26.3.1", "known_error": "We have no test on magnets or on bands as narrow as its holes', whose masses depend strongly on the functional, and whose real carriers often hop as small polarons."}, "notes": ["A carrier's mass is the harmonic mean over directions.", "The distance to the next band is the least at one k-point, among the states within 0.1 eV of the edge.", "A density-of-states mass is that of one band with both spins which would hold as many carriers.", "Spin–orbit coupling on its heavy atoms can change the masses markedly.", "The moments are held in their order, which a real crystal may have lost at 300 K. Another order, even of nearly the same energy, can halve or double a heavy mass.", "Values are capped at 50 mₑ. A heavier mass is only rough, and the interpolation's noise can make it far too light.", "r²SCAN puts europium's filled 4f states too high, so the holes here may be theirs where a real crystal's aren't.", "The remaining notes are on the crystal's structure and ground state.", "r²SCAN can make the volume of a compound of divalent Eu 5% too small.", "Going by its formulas, the lowest mixture of competing phases holds more trivalent Eu than the crystal does. r²SCAN binds that ion too weakly, and so puts the crystal too low against that mixture, by up to about 120 meV per atom.", "r²SCAN puts europium's filled 4f states too high, so the real gap may be much wider than r²SCAN's.", "r²SCAN can choose the wrong magnetic order, or give one to a crystal that really has none."], "caution": "Some of these results are doubtful; see the notes after them.", "structure": {"cell": {"a": 5.95, "b": 5.102, "c": 8.443}, "sites": [["Eu", "4c", 0.2448, 0.25, 0.0842], ["C", "4c", 0.0863, 0.25, 0.7426], ["O", "4c", 0.0955, 0.25, 0.5903], ["O", "8d", 0.0872, 0.0314, 0.8192]], "relaxed_in": "r²SCAN", "starting_structure": "a calculated one from the Materials Project"}, "values": {"electron_mass_mₑ": 1.1, "electron_masses_by_direction_mₑ": {"along a": 1.0, "along b": 1.1, "along c": 1.2}, "electron_density_of_states_mass_mₑ": 0.68, "effective_density_of_conduction_states_at_300_K_per_cm3": 1.4e+19, "conduction_bottom_at": "Γ", "distance_to_the_next_conduction_band_of_its_spin_eV": 0.65, "distance_to_the_conduction_bottom_of_the_other_spin_eV": 0.18, "hole_mass_mₑ": 39, "hole_masses_by_direction_mₑ": {"along b": 27, "along c": 28, "along a": "over 50"}, "hole_density_of_states_mass_mₑ": 22, "effective_density_of_valence_states_at_300_K_per_cm3": 2.5e+21, "valence_top_at": "Γ", "distance_to_the_next_valence_band_of_its_spin_eV": 0.0, "distance_to_the_valence_top_of_the_other_spin_eV": "over 3"}, "ground_state": {"method": "r²SCAN", "program": "dft", "energy_above_hull_meV_per_atom": 0, "magnetic_order": "ferromagnetic"}, "notes_on_the_results": {"notes": ["Holes, whose edge lies at Γ: 27.4 mₑ along b, 27.5 along c and 310 along a, with a harmonic mean of 39.4. Their density-of-states mass, that of one band with both spins which would hold as many carriers as all their valleys do, is 21.5 mₑ. Two bands of one spin meet at the edge. The other spin's edge lies about 4.59 eV lower.", "The gap of these bands, 0.44 eV, is well under HSE06's, 2.58, so their edges may be other states than the real ones, or have other shapes.", "The remaining notes are on the crystal's structure and ground state.", "Learned potentials relaxed some other structures of this formula and put them higher, and DFT didn't calculate them, so one may still be lower."]}, "run_times": {"this_property": ["r²SCAN single point with band energies, 6 runs (20 atoms, 192 k-points, spin-polarised): from 16 s (bands at 1 k-point) to 57 s (bands at 320 k-points) on 16 vCPUs (AMD EPYC), summing to 3.3 min.", "BoltzTraP2, band interpolation and Boltzmann transport (20 atoms, 31 bands, 224 irreducible k-points): 9 s on 4 vCPUs (Intel Xeon).", "Together these used 54 vCPU-minutes."]}}